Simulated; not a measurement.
{"formula": "Rb3MnH8", "space_group": "P6_3mc", "property": "magnetic ordering temperature, exchange couplings and magnons", "method": {"name": "r²SCAN fit to collinear orders' energies, with a classical Monte Carlo", "program": "The DFT code and UppASD 6.0.2", "known_error": "On insulators in our tests, it came within a quarter of the measured ordering temperature for 8 of 17, and was mostly too high."}, "notes": ["The couplings are from the energies of collinear orders, with the relaxed crystal held. 10 runs were made, in cells of up to 48 atoms. The k-meshes have 18 to 36 points.", "The magnons are from linear spin-wave theory without anisotropy.", "The Curie–Weiss temperature is much rougher than an ordering temperature, and can have the wrong sign where couplings compete.", "A coupling's neighbours are the number of such pairs that an atom of its first site has, on average.", "With the same couplings, quantum spins S would have mean-field and Curie–Weiss temperatures (S + 1)/S times as large as these classical ones.", "For Cr, Mn, Fe and Ni, r²SCAN's couplings are about 1.2 to 2.2 times too strong (judging by Alaei et al., arXiv:2504.15764). Classical spins order too low, which partly hides that in the temperature.", "The remaining notes are on the crystal's structure and ground state.", "r²SCAN can choose the wrong magnetic order, or give one to a crystal that really has none."], "caution": "The crystal's structure or ground state is in some doubt; see the notes after the results.", "values": {"curie_temperature_K": 9.2, "mean_field_temperature_K": 13, "curie_weiss_temperature_K": 13, "model_keeps_the_order": true, "magnon_bandwidth_meV": 6.5, "spin_wave_stiffness_meV_Å2": 18, "exchange_stiffness_pJ_per_m": 0.08, "mean_spins_with_what_they_induce_μB": {"Mn": 2.0}, "chief_couplings": [{"pair": "Mn–Mn", "distance_Å": 5.73, "neighbours": 6, "J_meV": 0.54}, {"pair": "Mn–Mn", "distance_Å": 6.59, "neighbours": 2, "J_meV": -0.01}, {"pair": "Mn–Mn", "distance_Å": 8.13, "neighbours": 6, "J_meV": 0.01}]}, "structure": {"cell": {"a": 8.127, "c": 6.593}, "sites": [["Rb", "6c", 0.1681, 0.8319, 0], ["Mn", "2b", "1/3", "2/3", 0.4916], ["H", "2a", 0, 0, 0.2498], ["H", "2b", "1/3", "2/3", 0.7284], ["H", "6c", 0.2239, 0.7761, 0.5545], ["H", "6c", 0.4185, 0.5815, 0.3308]], "relaxed_in": "r²SCAN", "starting_structure": "a calculated one from the Alexandria database"}, "ground_state": {"method": "r²SCAN", "program": "dft", "energy_above_hull_meV_per_atom": 35, "magnetic_order": "ferromagnetic"}, "notes_on_the_results": {"notes": ["They are fitted to E = −Σ J e·e over pairs of unit vectors, so a positive J favours parallel spins. There are 3 couplings, out to 8.1 Å, which take in those of longer bonds. The fit misses the energies by 0.00 meV per spin, where those energies span 3.2 meV per spin.", "All of one atom's couplings add up to: Mn +3.28 meV.", "In the model this order is stable against every small turn, so no spiral, canting or other order lies lower.", "The remaining notes are on the crystal's structure and ground state.", "Without a U, the gap in r²SCAN of a compound with moments on an open d shell can be several times too narrow."]}, "run_times": {"this_property": ["r²SCAN single point, 8 runs (48 atoms, spin-polarised): from 11 s (18 k-points) to 35 s (3×3×3 k-mesh) on 16 vCPUs, summing to 2.5 min.", "r²SCAN single point, 2 runs (24 atoms, 36 k-points, spin-polarised): 21 to 36 s each on 4 vCPUs.", "UppASD, classical Heisenberg Monte Carlo temperature scan with the model's ground state and spin waves (2 spins and 14 couplings per cell, supercells of some thousands of spins): 33 s on 16 vCPUs (AMD EPYC).", "Together these used 53 vCPU-minutes."]}}